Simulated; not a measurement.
{"formula": "Lu2Cu2O5", "space_group": "Pna2_1", "property": "phonon spectrum", "method": {"name": "harmonic phonons by finite displacements in r²SCAN", "program": "The DFT code for the forces and phonopy 4.13 for the interpolation, with our own scripts for the force constants and sums", "known_error": "In our tests of r²SCAN on magnetic insulators, mostly with a U, the highest optical frequency at Γ, without any longitudinal shift, was typically 1% from the measured one and at worst 35% (17 crystals), and the entropy, which lacks the spins' part, up to 22% too low (4)."}, "notes": ["The force constants are from frozen waves at 8 distinct wavevectors, on a superlattice that is at least 6 Å across.", "The LO–TO splitting is from Born charges and ε∞ found by perturbation theory with PBEsol+U, on the crystal as relaxed in PBEsol+U, with a U of 7 eV on Cu, so the longitudinal modes and the highest frequency are less sure than the rest.", "On a superlattice under 10 Å across the displacements may be off by 5% or more, since it has few of the long waves on which they rest.", "The sums over the modes are given whether or not the crystal survives to each temperature, and leave out anharmonicity, thermal expansion and the spins' part.", "An instability between the calculated wavevectors could be missed, as could a weak one to a uniform strain.", "The Debye temperature is that of a Debye spectrum with the same mean frequency, and can lie far from the usual one, which rests on the sound waves.", "The dispersion's lines are in the reciprocal axes of the conventional cell, and run from Γ up to the wave that doubles the primitive cell. A point with * is interpolated, which is least sure for the lowest branches, and can make a real mode imaginary. At ζ = 0 the longitudinal modes have their shift for that direction. On a superlattice under 10 Å across, a low mode with * can be off by half or more, as one was in our test of HfVGe. Only the lowest and the highest modes are listed, and … stands for the rest.", "Wavevectors q are in the reciprocal axes of the conventional cell.", "The remaining notes are on the crystal's structure and ground state.", "r²SCAN can choose the wrong magnetic order, or give one to a crystal that really has none."], "caution": "The crystal's structure or ground state is in some doubt; see the notes after the results.", "values": {"has_imaginary_modes": false, "highest_frequency_cm-1": 642, "optical_frequencies_at_gamma_cm-1": [56, 60, 61, 63, 65, 72, 72, 75, 76, 80, 84, 87, 89, 112, 112, 112, 119, 120, 120, 122, 122, 124, 131, 131, 132, 134, 150, 150, 150, 163, 175, 176, 191, 192, 192, 193, 199, 206, 211, 215, 216, 248, 249, 249, 258, 293, 295, 296, 301, 302, 309, 311, 317, 319, 324, 325, 326, 330, 346, 356, 358, 360, 361, 362, 363, 363, 372, 373, 376, 379, 386, 396, 398, 415, 417, 422, 425, 425, 441, 441, 446, 456, 480, 487, 496, 496, 511, 511, 523, 526, 527, 527, 536, 548, 549, 553, 592, 600, 612, 621, 630, 631, 634, 637, 638], "frequencies_at_zone_boundary_cm-1": {"q = (1/2, 0, 0)": [33, 33, 46, 46, 59, 59, 65, 65, 66, 66, 78, 78, 85, 85, 87, 87, 109, 109, 113, 113, 120, 120, 122, 122, 130, 130, 131, 131, 135, 135, 160, 160, 163, 163, 184, 184, 188, 188, 200, 200, 210, 210, 218, 218, 250, 250, 254, 254, 291, 291, 299, 299, 306, 306, 308, 308, 323, 323, 328, 328, 351, 351, 356, 356, 357, 357, 363, 363, 371, 371, 374, 374, 391, 391, 397, 397, 415, 415, 421, 421, 427, 427, 469, 469, 472, 472, 492, 492, 506, 506, 524, 524, 530, 530, 548, 548, 556, 556, 561, 561, 618, 618, 627, 627, 632, 632, 642, 642], "q = (0, 0, 1/2)": [33, 33, 40, 40, 60, 60, 71, 71, 72, 72, 74, 74, 77, 77, 85, 85, 107, 107, 119, 119, 122, 122, 126, 126, 129, 129, 134, 134, 136, 136, 138, 138, 175, 175, 186, 186, 194, 194, 201, 201, 210, 210, 217, 217, 248, 248, 254, 254, 295, 295, 300, 300, 301, 301, 316, 316, 323, 323, 326, 326, 339, 339, 349, 349, 357, 357, 364, 364, 369, 369, 375, 375, 381, 381, 409, 409, 426, 426, 427, 427, 439, 439, 441, 441, 483, 483, 490, 490, 522, 522, 523, 523, 524, 524, 536, 536, 546, 546, 595, 595, 606, 606, 629, 629, 631, 631, 637, 637], "q = (1/2, 0, 1/2)": [43, 43, 43, 43, 53, 53, 53, 53, 76, 76, 76, 76, 96, 96, 96, 96, 107, 107, 107, 107, 122, 122, 122, 122, 128, 128, 128, 128, 138, 138, 138, 138, 177, 177, 177, 177, 197, 197, 197, 197, 214, 214, 214, 214, 252, 252, 252, 252, 295, 295, 295, 295, 307, 307, 307, 307, 328, 328, 328, 328, 346, 346, 346, 346, 362, 362, 362, 362, 370, 370, 370, 370, 395, 395, 395, 395, 423, 423, 423, 423, 444, 444, 444, 444, 483, 483, 483, 483, 518, 518, 518, 518, 536, 536, 536, 536, 561, 561, 561, 561, 621, 621, 621, 621, 638, 638, 638, 638], "q = (0, 1/2, 1/2)": [64, 64, 77, 77, 79, 79, 89, 89, 97, 97, 101, 101, 107, 107, 112, 112, 123, 123, 128, 128, 136, 136, 141, 141, 148, 148, 151, 151, 154, 154, 167, 167, 178, 178, 191, 191, 192, 192, 206, 206, 207, 207, 222, 222, 250, 250, 255, 255, 298, 298, 319, 319, 328, 328, 334, 334, 342, 342, 346, 346, 357, 357, 385, 385, 392, 392, 396, 396, 413, 413, 420, 420, 421, 421, 432, 432, 438, 438, 443, 443, 448, 448, 460, 460, 466, 466, 486, 486, 495, 495, 504, 504, 515, 515, 527, 527, 536, 536, 552, 552, 569, 569, 574, 574, 585, 585, 600, 600], "q = (0, 1/2, 0)": [66, 66, 76, 76, 79, 79, 89, 89, 97, 97, 103, 103, 105, 105, 112, 112, 123, 123, 128, 128, 137, 137, 141, 141, 150, 150, 151, 151, 151, 151, 167, 167, 174, 174, 191, 191, 194, 194, 204, 204, 207, 207, 222, 222, 250, 250, 256, 256, 298, 298, 320, 320, 333, 333, 338, 338, 340, 340, 345, 345, 355, 355, 373, 373, 390, 390, 393, 393, 415, 415, 422, 422, 432, 432, 434, 434, 440, 440, 445, 445, 449, 449, 456, 456, 474, 474, 477, 477, 487, 487, 498, 498, 522, 522, 527, 527, 538, 538, 550, 550, 569, 569, 571, 571, 587, 587, 600, 600], "q = (1/2, 1/2, 1/2)": [67, 67, 72, 72, 86, 86, 87, 87, 97, 97, 97, 97, 107, 107, 111, 111, 125, 125, 126, 126, 139, 139, 143, 143, 149, 149, 151, 151, 155, 155, 159, 159, 191, 191, 192, 192, 196, 196, 199, 199, 210, 210, 211, 211, 251, 251, 255, 255, 305, 305, 305, 305, 330, 330, 336, 336, 341, 341, 344, 344, 374, 374, 378, 378, 390, 390, 393, 393, 415, 415, 419, 419, 425, 425, 429, 429, 437, 437, 440, 440, 453, 453, 457, 457, 475, 475, 476, 476, 496, 496, 499, 499, 519, 519, 525, 525, 544, 544, 553, 553, 565, 565, 569, 569, 588, 588, 601, 601], "q = (1/2, 1/2, 0)": [68, 68, 70, 70, 86, 86, 88, 88, 97, 97, 99, 99, 104, 104, 110, 110, 125, 125, 126, 126, 141, 141, 142, 142, 148, 148, 151, 151, 156, 156, 158, 158, 190, 190, 190, 190, 198, 198, 198, 198, 210, 210, 212, 212, 251, 251, 256, 256, 302, 302, 310, 310, 331, 331, 333, 333, 345, 345, 346, 346, 370, 370, 371, 371, 383, 383, 394, 394, 417, 417, 421, 421, 431, 431, 434, 434, 438, 438, 442, 442, 456, 456, 457, 457, 469, 469, 483, 483, 484, 484, 498, 498, 518, 518, 530, 530, 544, 544, 550, 550, 563, 563, 569, 569, 590, 590, 601, 601]}, "dispersion_cm-1": {"(ζ, 0, 0)": {"ζ = 0": [0, 0, 0, 56, 60, 61, 63, 65, 72, 72, 75, 76, 80, 84, 87, 89, 112, "…", 630, 631, 634, 637, 638], "ζ = 1/4*": [16, 24, 38, 53, 57, 62, 63, 67, 67, 68, 70, 74, 82, 85, 86, "…", 629, 630, 634, 638, 641], "ζ = 1/2": [33, 33, 46, 46, 59, 59, 65, 65, 66, 66, 78, 78, 85, 85, 87, 87, 109, 109, 113, 113, 120, 120, 122, 122, 130, 130, 131, 131, 135, 135, "…", 561, 561, 618, 618, 627, 627, 632, 632, 642, 642]}, "(0, ζ, 0)": {"ζ = 0": [0, 0, 0, 56, 60, 61, 63, 65, 72, 73, 75, 76, 81, 84, 87, 89, 112, "…", 631, 633, 634, 637, 638], "ζ = 1/4*": [54, 55, 74, 76, 77, 79, 81, 85, 86, 92, 94, 101, 102, 106, 109, "…", 598, 602, 612, 616, 617], "ζ = 1/2": [66, 66, 76, 76, 79, 79, 89, 89, 97, 97, 103, 103, 105, 105, 112, 112, 123, 123, 128, 128, 137, 137, 141, 141, 150, 150, 151, 151, 151, 151, "…", 550, 550, 569, 569, 571, 571, 587, 587, 600, 600]}, "(0, 0, ζ)": {"ζ = 0": [0, 0, 0, 56, 61, 61, 63, 67, 72, 72, 75, 76, 80, 85, 87, 89, 112, "…", 630, 631, 635, 637, 638], "ζ = 1/4*": [17, 21, 37, 47, 57, 61, 62, 68, 72, 73, 73, 78, 78, 85, 88, "…", 630, 631, 633, 637, 638], "ζ = 1/2": [33, 33, 40, 40, 60, 60, 71, 71, 72, 72, 74, 74, 77, 77, 85, 85, 107, 107, 119, 119, 122, 122, 126, 126, 129, 129, 134, 134, 136, 136, "…", 595, 595, 606, 606, 629, 629, 631, 631, 637, 637]}}, "density_of_states": {"bin_width_cm-1": 40, "percent_of_modes": [0, 6, 10, 13, 8, 4, 4, 5, 8, 8, 8, 5, 6, 7, 4, 4, 0]}, "mean_frequency_cm-1": 310, "mean_frequency_by_element_cm-1": {"Lu": 131, "Cu": 206, "O": 423}, "debye_temperature_of_the_mean_frequency_K": 595, "widest_gap_cm-1": 30, "branch_groups": [{"branches": 44, "range_cm-1": [0, 223], "kinetic_energy_percent": {"Lu": 52, "Cu": 39}}, {"branches": 4, "range_cm-1": [247, 259], "kinetic_energy_percent": {"Cu": 67, "O": 24}}, {"branches": 60, "range_cm-1": [289, 642], "kinetic_energy_percent": {"O": 92}}], "zero_point_energy_meV_per_atom": 57.7, "vibrational_free_energy_meV_per_atom": {"50 K": 57, "100 K": 55, "200 K": 44, "298 K": 25, "600 K": -72, "1000 K": -257}, "vibrational_entropy_J_per_K_mol_atoms": {"50 K": 1.9, "100 K": 6.3, "200 K": 15.1, "298 K": 22.5, "600 K": 38.0, "1000 K": 50.3}, "isochoric_heat_capacity_J_per_K_mol_atoms": {"50 K": 4.0, "100 K": 9.2, "200 K": 16.5, "298 K": 20.2, "600 K": 23.5, "1000 K": 24.4}, "isochoric_specific_heat_at_298_K_J_per_g_K": 0.326, "mean_on_site_force_constant_N_per_m": {"Lu": 227, "Cu": 209, "O": 183}, "rms_displacement_along_one_axis_at_298_K_Å": {"Lu": 0.069, "Cu": 0.079, "O": 0.078}, "rms_displacement_along_one_axis_at_0_K_Å": {"Lu": 0.03, "Cu": 0.041, "O": 0.054}, "rms_displacement_by_axis_at_298_K_Å": {"Lu": {"a": 0.071, "b": 0.064, "c": 0.072}, "Cu": {"a": 0.069, "b": 0.095, "c": 0.069}, "O": {"a": 0.074, "b": 0.084, "c": 0.075}}}, "structure": {"cell": {"a": 10.689, "b": 3.404, "c": 12.34}, "sites": [["Lu", "4a", 0.0423, 0.2174, 0], ["Lu", "4a", 0.208, 0.2168, 0.3288], ["Cu", "4a", 0.0112, 0.3436, 0.7173], ["Cu", "4a", 0.2382, 0.1516, 0.612], ["O", "4a", 0.0712, 0.2806, 0.5665], ["O", "4a", 0.076, 0.724, 0.3572], ["O", "4a", 0.1248, 0.3255, 0.1645], ["O", "4a", 0.1782, 0.2139, 0.7633], ["O", "4a", 0.1743, 0.7193, 0.9723]], "relaxed_in": "r²SCAN", "starting_structure": "a measured one from the Crystallography Open Database"}, "ground_state": {"method": "r²SCAN", "program": "dft", "energy_above_hull_meV_per_atom": 33, "magnetic_order": "antiferromagnetic"}, "notes_on_the_results": {"notes": ["The optical frequencies at Γ are without the shift of the longitudinal modes, which takes none above the highest.", "The zone's boundary is listed only where a wave doubles the cell. The softest mode there has 67% of its kinetic energy on Lu, 19% on Cu and 14% on O, and moves the atoms mostly along b.", "The forces are those of its calculated antiferromagnetic order at 0 K.", "The remaining notes are on the crystal's structure and ground state.", "Without a U, the gap in r²SCAN of a compound with moments on an open d shell can be several times too narrow."]}, "run_times": {"this_property": ["r²SCAN single point, 246 runs (spin-polarised): from 81 s (36 atoms, 64 k-points) to 6.2 min (72 atoms, 32 k-points) on 16 vCPUs (AMD EPYC), summing to 15 h.", "PBEsol+U single point, 2 runs (36 atoms, 24 k-points, spin-polarised): 64 to 89 s each on 4 vCPUs (AMD EPYC).", "PBEsol+U single point (36 atoms, 108 k-points, spin-polarised): 86 s on 16 vCPUs (AMD EPYC).", "PBEsol+U search for the lowest filling of the orbitals (36 atoms, 6 k-points, spin-polarised, light settings): 74 s on 4 vCPUs (AMD EPYC).", "PBEsol+U relaxation (36 atoms, 24 k-points, spin-polarised, 6 steps): 56 s on 16 vCPUs (AMD EPYC).", "PBEsol+U single point with band energies, 3 runs (36 atoms, 108 k-points, spin-polarised): from 99 s (bands at 31 k-points) to 3.3 min (bands at 58 k-points) on 16 vCPUs (AMD EPYC), summing to 6.8 min.", "PBEsol+U DFPT permittivity and Born charges with their ground state (36 atoms, 40 k-points, 160-point k-mesh for the field's response in a reduced basis, spin-polarised): 22 min on 32 vCPUs (AMD EPYC).", "phonopy, phonon spectrum and thermal properties from given force constants (36 atoms): 18 s on 4 vCPUs (Intel Xeon).", "phonopy, phonon density of states from given force constants (36 atoms): 3 s on 4 vCPUs (Intel Xeon).", "phonopy, phonon dispersion from given force constants (36 atoms): 2 s on 4 vCPUs (Intel Xeon).", "Together these used 259 vCPU-hours."]}}